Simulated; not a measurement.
{"formula": "C28H8F10S4", "space_group": "P-1", "property": "orbital make-up of the electronic states", "method": {"name": "r²SCAN+rVV10, with Löwdin's projections of the states", "program": "our DFT code", "known_error": "In our tests on 61 crystals, our DFT code and VASP agreed within 0.05 eV on a centre and 1 point on a share nine times in ten, but another choice of orbitals often changes a share by 10 to 60% of itself, and typically moves a centre by 0.1 eV, or by 0.3 for an early metal's d and 0.7 for a metal's p."}, "notes": ["Our DFT code projects the states on free atoms' orbitals, made orthogonal by Löwdin's method, and our own script averages over energy, so counts and shares are approximate.", "A shell's centre is the mean energy of the middle 80% of its filled states, over all its element's atoms, and its marks are the means around their 10% and 90% points. Its count includes its share of the bonds, so a formally empty shell has one too.", "Energies are from the valence-band top, and states are counted down to −12 eV. A shell may have gaps between its marks, so its centre is a mean and needn't be a level. Weight in a distant band can pull a mark far out, and the centre too.", "The shares of the highest filled and the lowest empty state are means over any states that are degenerate with them. Those within 0.3 eV can differ, since a flatter band nearby can outweigh that state.", "The rest of the states lies in shells that aren't named, such as most elements' outer s, or in no orbital, as between the atoms."], "caution": "Some of these results are doubtful; see the notes after them.", "values": {"filled_shells": {"C 2p": {"electrons_per_atom": 2.5, "centre_eV": -6.09, "lower_mark_eV": -10.3, "upper_mark_eV": -1.8}, "H 1s": {"electrons_per_atom": 0.7, "centre_eV": -7.18, "lower_mark_eV": -10.3, "upper_mark_eV": -4.7}, "S 3p": {"electrons_per_atom": 3.8, "centre_eV": -4.37, "lower_mark_eV": -8.3, "upper_mark_eV": -2.0}, "F 2p": {"electrons_per_atom": 5.0, "centre_eV": -7.49, "lower_mark_eV": -10.3, "upper_mark_eV": -4.8}}, "shares_within_0.3_eV_of_the_valence_band_top_percent": {"C 2p": 94, "S 3p": 2, "F 2p": 2, "the rest": 1}, "shares_within_0.3_eV_of_the_conduction_band_bottom_percent": {"C 2p": 74, "S 3p": 20, "F 2p": 2, "the rest": 3}, "shares_of_the_highest_filled_state_percent": {"C 2p": 94, "S 3p": 2, "F 2p": 2, "the rest": 1}, "shares_of_the_lowest_empty_state_percent": {"C 2p": 71, "S 3p": 23, "F 2p": 1, "the rest": 4}}, "structure": {"cell": {"a": 6.278, "b": 7.502, "c": 12.456, "alpha": 88.81, "beta": 78.7, "gamma": 81.65}, "sites": [["C", "2i", 0.0066, 0.0951, 0.1859], ["C", "2i", 0.0205, 0.1739, 0.3745], ["C", "2i", 0.0577, 0.5011, 0.044], ["C", "2i", 0.0851, 0.7469, 0.5197], ["C", "2i", 0.0893, 0.8259, 0.7136], ["C", "2i", 0.1657, 0.5586, 0.2217], ["C", "2i", 0.1723, 0.6179, 0.3295], ["C", "2i", 0.222, 0.0102, 0.1682], ["C", "2i", 0.239, 0.0895, 0.3516], ["C", "2i", 0.2662, 0.418, 0.0508], ["C", "2i", 0.3063, 0.6865, 0.4824], ["C", "2i", 0.3274, 0.4509, 0.1502], ["C", "2i", 0.3384, 0.0091, 0.252], ["C", "2i", 0.3552, 0.6147, 0.3763], ["H", "2i", 0.371, 0.3352, 0.9855], ["H", "2i", 0.4304, 0.697, 0.5296], ["H", "2i", 0.4838, 0.3957, 0.1703], ["H", "2i", 0.52, 0.5665, 0.3333], ["S", "2i", 0.0612, 0.2882, 0.5812], ["S", "2i", 0.0624, 0.3787, 0.8369], ["F", "2i", 0.1064, 0.8963, 0.8943], ["F", "2i", 0.2969, 0.7446, 0.7041], ["F", "2i", 0.3164, 0.9333, 0.0723], ["F", "2i", 0.3613, 0.0821, 0.4288], ["F", "2i", 0.4542, 0.0709, 0.7635]], "relaxed_in": "r²SCAN+rVV10", "starting_structure": "a measured one from the Crystallography Open Database"}, "ground_state": {"method": "r²SCAN+rVV10", "program": "our DFT code", "energy_above_hull_meV_per_atom": 331, "magnetic_order": "none"}, "notes_on_the_results": {"notes": ["What a shell has below the lowest energy that is counted, as in the 2s bands of N, O and F, is left out, so its count can be short. That limit may run through a band here, so the marks and centres of C 2p, H 1s and F 2p may depend on it.", "The remaining notes are on the crystal's structure and ground state.", "In our tests on crystals of molecules, so narrow a gap in r²SCAN+rVV10 was typically 25 to 40% narrower than HSE06's, which may itself be too narrow."]}, "run_times": {"this_property": ["Our DFT code, r²SCAN+rVV10 single point with density of states (50 atoms, 48 k-points, 360-point k-mesh for the density of states): 2.5 min on 16 vCPUs (AMD EPYC)."]}}